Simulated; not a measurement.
{"formula": "La5RhSn2", "space_group": "Pbam", "property": "magnetic ground state among collinear orders", "method": {"name": "r²SCAN", "program": "dft", "known_error": "On metals with no moment on V to Ni or in an f shell in our tests, it told rightly whether a magnet has a net moment or is an antiferromagnet in 4 of 7, gave moments to 7 of 18 that have no magnetic order, and made weak magnets' moments several times too large. Its competing phases and elements may have used any of our builds. Put on one zero, their energies agreed within 0.13 meV per atom in nine of ten, but about one magnetic run in fifty ended in another state."}, "notes": ["The values leave out spin–orbit coupling."], "values": {"magnetic_order": "none", "kind_of_order_is_decided_in_this_method": true, "net_moment_μB_per_formula_unit": 0.0}, "structure": {"cell": {"a": 8.382, "b": 12.638, "c": 4.858}, "sites": [["La", "2a", 0, 0, 0], ["La", "4g", 0.1257, 0.3029, 0], ["La", "4h", 0.1957, 0.5672, 0.5], ["Rh", "2c", 0, 0.5, 0], ["Sn", "4h", 0.0855, 0.8289, 0.5]], "relaxed_in": "r²SCAN", "starting_structure": "a calculated one from the Alexandria database"}, "ground_state": {"method": "r²SCAN", "program": "dft", "energy_above_hull_meV_per_atom": 0}, "notes_on_the_results": {"notes": ["No lower state came from starting with parallel or opposed spins. The first, coarse run had moments, which died in the relaxation."]}}